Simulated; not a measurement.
{"formula": "InSn3Te4", "space_group": "P4/mmm", "property": "relaxed structure and formation energy", "method": {"name": "r²SCAN+rVV10", "program": "our DFT code", "known_error": "On compounds with a large volume per atom in our tests, it missed measured formation enthalpies by 0.06 eV per atom and volumes by 1.7% on average. Its competing phases and elements may have used one too. Put on one zero, their energies agreed within 0.13 meV per atom in nine of ten, but about one magnetic run in fifty ended in another state."}, "notes": ["A learned potential took the relaxation's first steps, and DFT finished it. No distortion of lower symmetry was looked for, except any that an order of spins or orbitals brings, so the crystal may be unstable against one.", "The values with spin–orbit coupling rest on a further run, with no atom moved. All the others leave it out. In our tests on six compounds, our DFT code and VASP differed by 0.01 eV per atom on average in the coupling's effect on the formation energy.", "The hull is built from a list of measured and predicted phases of these elements, in the same method. Most of those were relaxed by a learned potential and then loosely by DFT, which in a few left the potential's cell as it was.", "The states at the Fermi level are averaged over about 0.1 eV.", "A label such as Sn1 counts that element's sites, in the structure's order.", "The formation energy is relative to fcc In, grey Sn and trigonal Te.", "Our list of phases has no other structure of this formula, so none was compared."], "values": {"formation_energy_eV_per_atom": -0.303, "energy_above_hull_meV_per_atom": 20, "cohesive_energy_eV_per_atom": 3.19, "band_gap_eV": 0.0, "states_at_fermi_level_per_eV_per_atom": 0.19, "unenhanced_sommerfeld_coefficient_mJ_per_K2_per_mol_of_atoms": 0.44, "density_g_per_cm3": 6.52, "volume_Å3_per_atom": 31.22, "magnetic_order": "none", "formation_energy_with_spin_orbit_eV_per_atom": -0.292, "band_gap_with_spin_orbit_eV": 0.0, "states_at_fermi_level_with_spin_orbit_per_eV_per_atom": 0.19, "dimensions_of_bonding": 3, "is_polar": false, "nearest_neighbours_Å": {"In–Te": 3.14, "Sn–Te": 3.14}, "neighbours": {"In": "6 Te (4 at 3.14 and 2 at 3.16 Å) [InTe₆ octahedron]", "Sn1": "6 Te (4 at 3.14 and 2 at 3.17 Å) [SnTe₆ octahedron]", "Sn2": "6 Te (4 at 3.14, 1 at 3.16 and 1 at 3.17 Å) [SnTe₆ octahedron]", "Te1": "4 In at 3.14 Å and 2 Sn at 3.17 Å", "Te2": "6 Sn (4 at 3.14 and 2 at 3.16 Å)", "Te3": "5 Sn (4 at 3.14 and 1 at 3.17 Å) and 1 In at 3.16 Å"}, "lowest_mixture_of_other_formulas": [{"formula": "SnTe", "space_group": "Fm-3m", "share_of_atoms": 0.75, "formation_energy_eV_per_atom": -0.283, "structure_is_from": "the Materials Project"}, {"formula": "InTe", "space_group": "R3m", "share_of_atoms": 0.25, "formation_energy_eV_per_atom": -0.439, "structure_is_by_analogy": true}], "energy_above_that_mixture_meV_per_atom": 20}, "structure": {"cell": {"a": 4.441, "c": 12.666}, "sites": [["In", "1a", 0, 0, 0], ["Sn", "1b", 0, 0, 0.5], ["Sn", "2h", 0.5, 0.5, 0.2505], ["Te", "1c", 0.5, 0.5, 0], ["Te", "1d", 0.5, 0.5, 0.5], ["Te", "2g", 0, 0, 0.2495]], "relaxed_in": "r²SCAN+rVV10", "before_relaxation": {"source": "a calculated one from the Alexandria database", "space_group": "P4/mmm", "cell": {"a": 4.487, "c": 12.866}, "sites": [["In", "1a", 0, 0, 0], ["Sn", "1b", 0, 0, 0.5], ["Sn", "2h", 0.5, 0.5, 0.2501], ["Te", "1c", 0.5, 0.5, 0], ["Te", "1d", 0.5, 0.5, 0.5], ["Te", "2g", 0, 0, 0.2512]]}}, "notes_on_the_results": {"notes": ["Through its 6 Te, In shares edges with 4 In and 8 Sn, and corners with 4 In (In–Te–In 180°) and 2 Sn. Through its 6 Te, Sn1 shares edges with 12 Sn, and corners with 2 In and 4 Sn (Sn–Te–Sn 180°). Through its 6 Te, Sn2 shares edges with 4 In and 8 Sn, and corners with 6 Sn (Sn–Te–Sn 180°).", "The relaxed crystal is itself among the listed phases, one from Alexandria.", "No lower state came from starting with parallel or opposed spins. The first, coarse run had moments, which died in the relaxation."]}, "run_times": {"relaxation_and_ground_state": ["The learned potential PET-MAD, first guess at the structure, which DFT may not use (8 atoms): 10 s on 4 vCPUs (Intel Xeon).", "Our DFT code, r²SCAN+rVV10 single point, 8 runs: from 8 s (8 atoms, 128 k-points, light settings) to 27 s (16 atoms, 64 k-points, spin-polarised, light settings) on 4 vCPUs, summing to 2.2 min.", "Our DFT code, r²SCAN+rVV10 relaxation, 3 runs (8 atoms): from 33 s (384 k-points, 5 steps) to 37 s (144 k-points, spin-polarised, 4 steps) on 4 vCPUs (Intel Xeon), summing to 1.8 min.", "Our DFT code, r²SCAN+rVV10 single point with band energies (8 atoms, 196 k-points, bands at 111 k-points): 45 s on 4 vCPUs (AMD EPYC 7R43).", "Our DFT code, r²SCAN+rVV10 single point with density of states (8 atoms, 147 k-points, 1,176-point k-mesh for the density of states): 10 s on 4 vCPUs (AMD EPYC 9R45).", "Our DFT code, r²SCAN+rVV10+SOC single point with density of states (8 atoms, 147 k-points, 1,176-point k-mesh for the density of states): 16 s on 16 vCPUs (AMD EPYC).", "Together these used 24 vCPU-minutes."]}}